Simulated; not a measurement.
{"formula": "C14H16MnN2O6", "space_group": "P2_1/c", "property": "refractive index and optical absorption", "method": {"name": "r²SCAN+rVV10 by independent particles, moved to HSE06's gap, without excitons, local fields, phonons or spin–orbit coupling", "program": "dft", "known_error": "We have no test on magnets, and in our tests on 54 other crystals with direct gaps over 1.2 eV, it missed the refractive index measured below the gap by 3% on average."}, "notes": ["In a magnet one shift for all transitions is crude, and those within an ion's own shell, which colour many such crystals, are missing. Local fields would lower the index and the absorption most for light polarised perpendicular to its layers. In our tests on four layered semiconductors, that index less the one within the layers was 0.2 to 0.6 too high, so a large birefringence may be half the real one, and a small one many times too small or of the wrong sign.", "The onsets share the error of HSE06's gap. In our tests on eight chalcogenides of divalent manganese, HSE06 missed the measured gap by 0.3 eV on average, and was about 1 eV too narrow in the one oxide.", "The remaining notes are on the crystal's structure and ground state.", "Without a U, the gap in r²SCAN+rVV10 of a compound with moments on an open d shell can be several times too narrow.", "r²SCAN+rVV10 can choose the wrong magnetic order, or give one to a crystal that really has none."], "caution": "The crystal's structure or ground state is in some doubt; see the notes after the results.", "values": {"refractive_index_at_long_wavelengths": 1.68, "electronic_permittivity": 2.83, "refractive_index_at_589_nm": 1.71, "refractive_index_at_589_nm_by_polarisation": {"along b": 1.61, "at 15° from a": 1.72, "at 50° from c": 1.8}, "birefringence_at_long_wavelengths": 0.165, "birefringence_at_589_nm": 0.182, "abbe_number": 34, "onset_of_direct_absorption_at_1_per_μm_eV": 3.5, "onset_above_band_gap_eV": 0.15, "onset_of_direct_absorption_at_10_per_μm_eV": 5.66, "direct_absorption_at_589_nm_per_μm": 0, "efficiency_of_an_ideal_solar_cell_0.5_μm_thick_by_direct_absorption_percent": 0.8}, "structure": {"cell": {"a": 9.193, "b": 8.49, "c": 11.114, "beta": 124.5}, "sites": [["N", "4e", 0.2694, 0.0688, 0.0575], ["H", "4e", 0.0209, 0.1588, 0.2055], ["H", "4e", 0.0903, -0.0085, 0.2908], ["H", "4e", 0.1751, 0.0469, 0.6357], ["H", "4e", 0.1668, 0.1742, 0.8582], ["H", "4e", 0.2714, 0.7039, 0.3365], ["H", "4e", 0.3025, 0.0409, 0.563], ["H", "4e", 0.394, 0.5319, 0.7613], ["H", "4e", 0.4567, 0.2295, 0.4194], ["Mn", "2a", 0, 0, 0], ["C", "4e", 0.1428, 0.664, 0.0215], ["C", "4e", 0.2599, 0.5289, 0.1201], ["C", "4e", 0.287, 0.151, 0.964], ["C", "4e", 0.4, 0.666, 0.3657], ["C", "4e", 0.4161, 0.5791, 0.267], ["C", "4e", 0.4149, 0.0349, 0.1891], ["C", "4e", 0.4496, 0.2034, -0.0011], ["O", "4e", 0.0909, 0.0642, 0.2217], ["O", "4e", 0.093, 0.6622, 0.8897], ["O", "4e", 0.0995, 0.733, 0.5769]], "relaxed_in": "r²SCAN+rVV10", "starting_structure": "a measured one from the Crystallography Open Database"}, "ground_state": {"method": "r²SCAN+rVV10", "program": "dft", "energy_above_hull_meV_per_atom": 150, "magnetic_order": "ferromagnetic", "kind_of_order_is_decided_in_this_method": false}, "notes_on_the_results": {"notes": ["Every transition is moved up by 1.64 eV, which makes the least direct gap 3.47 eV, as in HSE06. The band gap in HSE06 is 3.36 eV, and without a phonon or the flip of a spin nothing is absorbed between the two.", "The transition across r²SCAN+rVV10's least direct gap, at Γ, is weak: its Kane energy 2|p|²/m is 0.02 eV, as a mean over polarisations. The first transition at that point whose mean Kane energy is 1 eV or more lies 2.57 eV higher.", "The polarisations' onsets lie close together: their spread, from where one reaches 1 per μm to where all do, is 0.03 eV.", "Up to 10 eV, the mean ε₂, smoothed by 0.1 eV, has peaks of 1.7 at 5.9 eV, 4.0 at 6.7 eV and 3.0 at 7.3 eV.", "The remaining notes are on the crystal's structure and ground state.", "The magnetic order is undecided, since the lowest states are too close to rank with confidence."]}, "run_times": {"this_property": ["HSE06 single point with band energies (78 atoms, 12 k-points, bands at 6 k-points, spin-polarised): 67 s on 32 vCPUs (AMD EPYC).", "r²SCAN+rVV10 single point with independent-particle optics (78 atoms, 60 k-points, 30-point k-mesh for the optics, 327 bands, k·p interpolation between the k-points, spin-polarised): 2.3 min on 16 vCPUs (AMD EPYC).", "r²SCAN+rVV10 single point with independent-particle optics (78 atoms, 60 k-points, 1 k-point for the optics, 109 empty bands, spin-polarised): 2.6 min on 16 vCPUs (AMD EPYC).", "Together these used 1.9 vCPU-hours."]}}